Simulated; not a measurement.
{"series": "Ions by the loss of CO from CoI(CO)ₙ, in the gas", "what_changes": "the number of CO ligands, n", "about": "These values are gathered from the members' own records, and the series may have further members that aren't given here. A pair of members is compared in the methods that have both. The methods disagree on it if two put it in opposite orders, each by more than any stated margin, and it's otherwise too close to tell if one is within that margin. Signs are counted likewise. A percentage is null where the mean size is within the margin. Agreement between methods doesn't show that they're right.", "quantities": [{"quantity": "the threshold at 0 K of dissociative ionisation, in eV", "methods_and_checks": ["A threshold is the least energy that an electron has to bring for the parts at rest, with no barrier or resonance calculated, and a negative one means that the step gives out energy. Single points in PySCF, in a triple-zeta basis with diffuse functions (quadruple zeta for CCSD(T)), on ωB97X-D3(BJ) structures, with a shared spin–orbit shift and, unless the value is vertical, zero-point energy. A member may never have been made. Each ion has the lowest form that any start reached. Other isomers weren't searched for, and may lie lower. The check that follows covers only the members that are marked as within it. On 16 measured thresholds of dissociative ionisation (of halomethanes, three hydrides and three carbonyls), ωB97M-V is off by a mean of 0.25 eV (2.1%), which passes the limit of 3% that was set beforehand, as do its trends."], "members": [{"member": "e⁻ + CoI(CO) → CoI⁺ + CO + 2 e⁻", "note": "In PBE0-D3(BJ) and r²SCAN-D4, CoI⁺ slid away from the electronic state that it started in.", "ωB97M-V": 9.93, "PBE0-D3(BJ)": 10.02, "r²SCAN-D4": 10.37, "B2GP-PLYP-D3(BJ)": 10.52, "CCSD(T)": 10.14}, {"member": "e⁻ + CoI(CO)2 → CoI(CO)⁺ + CO + 2 e⁻", "note": "The methods disagree on the spin of CoI(CO)⁺: the doublet is lower in B2GP-PLYP-D3(BJ), by up to 0.09 eV. The relaxed CoI(CO)⁺ is taken as the quartet in every method. CCSD(T) is unsure, since its triples move it by 0.64 eV for this value.", "ωB97M-V": 9.32, "PBE0-D3(BJ)": 9.49, "r²SCAN-D4": 9.94, "B2GP-PLYP-D3(BJ)": 10.02, "CCSD(T)": 9.58}, {"member": "e⁻ + CoI(CO)3 → CoI(CO)2⁺ + CO + 2 e⁻", "note": "The methods disagree on the spin of CoI(CO)3: the singlet is lower in B2GP-PLYP-D3(BJ), by up to 0.24 eV. The relaxed CoI(CO)3 is taken as the triplet in every method. The methods disagree on the spin of CoI(CO)2⁺: the doublet is lower in B2GP-PLYP-D3(BJ), by up to 0.40 eV. The relaxed CoI(CO)2⁺ is taken as the quartet in every method. Its own record has more doubts.", "ωB97M-V": 9.26, "PBE0-D3(BJ)": 9.47, "r²SCAN-D4": 9.98, "B2GP-PLYP-D3(BJ)": 10.17, "CCSD(T)": 9.6}], "agreement": {"margin": 0.05, "all methods": {"on_each_member's_sign": {"agree": 3, "disagree": 0}, "on_each_pair's_order": {"agree": 2, "disagree": 1}}, "PBE0-D3(BJ) against ωB97M-V": {"on_each_member's_sign": {"agree": 3, "disagree": 0}, "on_each_pair's_order": {"agree": 2, "disagree": 0, "too_close_to_tell": 1}, "mean_difference": 0.157, "mean_absolute_difference_as_percent_of_the_mean_size": 1.6, "mean_absolute_difference_in_changes_between_members_as_percent_of_their_mean_size": 17.9}, "r²SCAN-D4 against ωB97M-V": {"on_each_member's_sign": {"agree": 3, "disagree": 0}, "on_each_pair's_order": {"agree": 2, "disagree": 0, "too_close_to_tell": 1}, "mean_difference": 0.593, "mean_absolute_difference_as_percent_of_the_mean_size": 6.2, "mean_absolute_difference_in_changes_between_members_as_percent_of_their_mean_size": 41.8}, "B2GP-PLYP-D3(BJ) against ωB97M-V": {"on_each_member's_sign": {"agree": 3, "disagree": 0}, "on_each_pair's_order": {"agree": 2, "disagree": 1}, "mean_difference": 0.733, "mean_absolute_difference_as_percent_of_the_mean_size": 7.7, "mean_absolute_difference_in_changes_between_members_as_percent_of_their_mean_size": 47.8}, "CCSD(T) against ωB97M-V": {"on_each_member's_sign": {"agree": 3, "disagree": 0}, "on_each_pair's_order": {"agree": 2, "disagree": 0, "too_close_to_tell": 1}, "mean_difference": 0.27, "mean_absolute_difference_as_percent_of_the_mean_size": 2.8, "mean_absolute_difference_in_changes_between_members_as_percent_of_their_mean_size": 19.4}}}, {"quantity": "the threshold at 0 K of dissociative attachment, with the electron on what remains, in eV", "methods_and_checks": ["A threshold is the least energy that an electron has to bring for the parts at rest, with no barrier or resonance calculated, and a negative one means that the step gives out energy. Single points in PySCF, in a triple-zeta basis with diffuse functions (quadruple zeta for CCSD(T)), on ωB97X-D3(BJ) structures, with a shared spin–orbit shift and, unless the value is vertical, zero-point energy. A member may never have been made. Each ion has the lowest form that any start reached. Other isomers weren't searched for, and may lie lower. Thresholds of attachment aren't checked against measurements."], "members": [{"member": "e⁻ + CoI(CO) → CoI⁻ + CO", "note": "The methods disagree on the spin of CoI⁻: the doublet is lower in B2GP-PLYP-D3(BJ), by up to 0.13 eV. The relaxed CoI⁻ is taken as the quartet in every method.", "ωB97M-V": 0.1, "PBE0-D3(BJ)": 0.35, "r²SCAN-D4": 0.57, "B2GP-PLYP-D3(BJ)": 0.91, "CCSD(T)": 0.34}, {"member": "e⁻ + CoI(CO)2 → CoI(CO)⁻ + CO", "note": "In ωB97M-V, CoI(CO)⁻ is a mixture of spins (⟨S²⟩ is 0.92, against 0.75 for a pure doublet), and no energy is corrected for that.", "ωB97M-V": -0.85, "PBE0-D3(BJ)": -0.7, "r²SCAN-D4": -0.75, "B2GP-PLYP-D3(BJ)": -0.42, "CCSD(T)": -1.06}, {"member": "e⁻ + CoI(CO)3 → CoI(CO)2⁻ + CO", "note": "The methods disagree on the spin of CoI(CO)3: the singlet is lower in B2GP-PLYP-D3(BJ), by up to 0.24 eV. The relaxed CoI(CO)3 is taken as the triplet in every method. In ωB97M-V, CoI(CO)2⁻ is a mixture of spins (⟨S²⟩ is 0.98, against 0.75 for a pure doublet), and no energy is corrected for that.", "ωB97M-V": -0.79, "PBE0-D3(BJ)": -0.82, "r²SCAN-D4": -1.0, "B2GP-PLYP-D3(BJ)": -0.39, "CCSD(T)": -1.03}], "agreement": {"margin": 0.05, "all methods": {"on_each_member's_sign": {"agree": 3, "disagree": 0}, "on_each_pair's_order": {"agree": 2, "disagree": 1}}, "PBE0-D3(BJ) against ωB97M-V": {"on_each_member's_sign": {"agree": 3, "disagree": 0}, "on_each_pair's_order": {"agree": 2, "disagree": 1}, "mean_difference": 0.123, "mean_absolute_difference_as_percent_of_the_mean_size": 24.7, "mean_absolute_difference_in_changes_between_members_as_percent_of_their_mean_size": 29.5}, "r²SCAN-D4 against ωB97M-V": {"on_each_member's_sign": {"agree": 3, "disagree": 0}, "on_each_pair's_order": {"agree": 2, "disagree": 1}, "mean_difference": 0.12, "mean_absolute_difference_as_percent_of_the_mean_size": 44.8, "mean_absolute_difference_in_changes_between_members_as_percent_of_their_mean_size": 71.6}, "B2GP-PLYP-D3(BJ) against ωB97M-V": {"on_each_member's_sign": {"agree": 3, "disagree": 0}, "on_each_pair's_order": {"agree": 2, "disagree": 0, "too_close_to_tell": 1}, "mean_difference": 0.547, "mean_absolute_difference_as_percent_of_the_mean_size": 94.3, "mean_absolute_difference_in_changes_between_members_as_percent_of_their_mean_size": 43.2}, "CCSD(T) against ωB97M-V": {"on_each_member's_sign": {"agree": 3, "disagree": 0}, "on_each_pair's_order": {"agree": 2, "disagree": 0, "too_close_to_tell": 1}, "mean_difference": -0.07, "mean_absolute_difference_as_percent_of_the_mean_size": 39.7, "mean_absolute_difference_in_changes_between_members_as_percent_of_their_mean_size": 50.5}}}]}